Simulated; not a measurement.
{"formula": "MoPd8Pt2", "space_group": "P-1", "property": "Bader charges", "method": {"name": "r²SCAN, with Bader's analysis of the density", "program": "our DFT code", "known_error": "In our tests on over 100 crystals, our DFT code's and VASP's mean charges of an element differed by 0.01 e in the median, and by about 0.3 e at most, in perchlorates, where our DFT code's match a calculation with all the electrons."}, "notes": ["Sites are numbered by element in the order of the structure's list, and are given only where an element's atoms differ by 0.05 e or more.", "A Bader charge is not an oxidation state: in a salt it's usually smaller, and in an alloy it also counts how the atoms share the space.", "Our own script averages the atoms' charges, and gives any maximum of the density on a bond between two like atoms of a non-metal or metalloid to those atoms.", "Electrons between the atoms, as in an electride, count as an atom's unless the density has a maximum there.", "The values leave out spin–orbit coupling."], "structure": {"cell": {"a": 4.773, "b": 4.801, "c": 7.322, "alpha": 89.51, "beta": 83.7, "gamma": 80.02}, "sites": [["Mo", "1a", 0, 0, 0], ["Pd", "2i", 0.0865, 0.8152, 0.6416], ["Pd", "2i", 0.2675, 0.4524, 0.9106], ["Pd", "2i", 0.3643, 0.2732, 0.5454], ["Pd", "2i", 0.4585, 0.0943, 0.1778], ["Pt", "2i", 0.1793, 0.6496, 0.2668]], "relaxed_in": "r²SCAN", "starting_structure": "a calculated one from the Alexandria database"}, "values": {"mean_charges_e": {"Mo": 1.17, "Pd": -0.06, "Pt": -0.33}, "charges_of_unlike_sites_e": {"Pd1": -0.05, "Pd2": -0.09, "Pd3": 0.01, "Pd4": -0.13}, "mean_basin_volumes_Å3": {"Mo": 13.0, "Pd": 14.7, "Pt": 16.9}}, "ground_state": {"method": "r²SCAN", "program": "our DFT code", "energy_above_hull_meV_per_atom": 25, "magnetic_order": "none"}, "run_times": {"this_property": ["Our DFT code, r²SCAN single point with Bader charges (11 atoms, 540 k-points): 31 s on 16 vCPUs (AMD EPYC)."]}}